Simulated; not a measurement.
{"material": "amorphous Al₀.₇Ti₀.₃O₁N₀.₄₃ on GaN", "family": "amorphous insulators on GaN and silicon carbide", "design": {"channel": "GaN", "host": "Al", "guest": "Ti", "share": 0.3, "nitrogen": 0.3}, "what": "one periodic stack of amorphous Al₀.₇Ti₀.₃O₁N₀.₄₃ and GaN(0001), with two interfaces", "formula": "Al37Ga120Ti16H18N145O59", "method": "Quenched from the melt with the learned potential PET-MAD, and partly relaxed in r²SCAN with the channel's inner planes held. The barriers use this stack's line-up, HSE06 edges for the channel, and dielectric-dependent PBE0 edges for the vibrating glass. The channel is two mirrored halves, whose backs are capped with hydrogen and face each other across a gap.", "check_against_measurements": {"summary": "Barriers for holes were compared with 18 photoemission values from three groups, mostly of simple oxides on GaN. A change of insulator within one group's values was 0.63 eV off, against 1.03 eV for predicting no change, but among the metal oxides alone it was hardly better than predicting no change. Barriers for electrons failed the same check (1.6 eV off, no better than no change), and oxynitrides, the interface's own dipole and the other properties are unchecked.", "properties": {"barrier for holes": {"bar": "missed, with an error in a change of 0.63 eV, where 0.5 was allowed and predicting no change gives 1.03", "least_change_taken_as_resolved": "0.65 eV"}}, "failed": {"barrier for electrons": "an error in a change of 1.63 eV, against a bar of 0.50 and 1.60 for predicting no change"}}, "known_limit": "Against 12 measured cases on GaN and SiC, ten of this method's conduction edges were within about 0.8 eV, as often high as low. MgO's was about 3 eV too low, and that of an oxide of Al and Ti 1.5 eV too high. So a change in the barrier for electrons between insulators was no better than predicting none.", "caveats": ["By our own rule, a cell is partly crystallised if its cations' strongest Bragg peak is over half a perfect crystal's. Glassy ones have 0.15 to 0.4 of it, and some lie between.", "The hybrid's gaps of these glasses can miss those of real films by about 2 eV either way. Silica's is 9.9 eV against a measured 8.9 (Afanas'ev and Stesmans, 2000), and MgO's barriers on GaN are 2.3 eV for holes and 0.1 for electrons, against a measured 1.2 and 2.8 (Supardan and colleagues, 2019)."], "why_null": "On GaN, this method put the conduction edge about 3 eV too low for MgO, and 1.5 eV too high for an oxide of Al and Ti, so it gives no barrier for electrons for insulators like those.", "against_photoemission": "This very pair wasn't compared. In the check's Al₀.₆₄Ti₀.₃₆O₁.₆₈ on GaN, the insulator's conduction edge over the channel's valence edge is 1.55 eV above one group's measured value, and the barrier for holes is 0.66 eV above one group's measured value. Nitrogen moves the valence edge, and this design may miss by another amount.", "quench_ps": 13.8, "partly_crystallised": false, "strongest_bragg_peak_of_the_cations": 0.244, "barriers_ev": {"electrons": null, "holes": -0.106}, "r2scan_gap_at_one_k_point_ev": 0.86, "largest_force_left_ev_angstrom": 0.086, "structure_from_learned_potential": {"lattice_angstrom": [[9.567, 5.524, 0.0], [-9.567, 5.524, 0.0], [0.0, 0.0, 45.652]], "sites_fractional": [["Ga", 0.0008, 0.5098, 0.6156], ["Ga", 0.1651, 0.8411, 0.6144], ["Ga", 0.9966, 0.0008, 0.6165], ["Ga", 0.1701, 0.3456, 0.6172], ["Ga", 0.3299, 0.6723, 0.615], ["Ga", 0.3334, 0.1774, 0.6142], ["Ga", 0.5047, 0.5058, 0.6135], ["Ga", 0.6635, 0.8345, 0.6144], ["Ga", 0.4972, 0.0039, 0.6107], ["Ga", 0.6682, 0.3398, 0.6126], ["Ga", 0.8378, 0.6737, 0.6171], ["Ga", 0.8314, 0.1682, 0.6123], ["N", 0.1663, 0.6744, 0.6004], ["N", 0.3315, 0.0084, 0.6], ["N", 0.1623, 0.1734, 0.6019], ["N", 0.3361, 0.508, 0.6009], ["N", 0.4982, 0.8358, 0.6004], ["N", 0.5015, 0.3378, 0.5999], ["N", 0.6714, 0.6726, 0.6009], ["N", 0.8308, 0.001, 0.6002], ["N", 0.6659, 0.1713, 0.5993], ["N", 0.8333, 0.5067, 0.6006], ["N", 0.9997, 0.8376, 0.6006], ["N", 0.0005, 0.3395, 0.6024], ["Ga", 0.1666, 0.6678, 0.5578], ["Ga", 0.332, 0.0009, 0.5572], ["Ga", 0.1652, 0.1675, 0.5586], ["Ga", 0.3334, 0.5008, 0.558], ["Ga", 0.4998, 0.8325, 0.5574], ["Ga", 0.4999, 0.3336, 0.5572], ["Ga", 0.6682, 0.6675, 0.558], ["Ga", 0.8335, 0.9994, 0.5577], ["Ga", 0.667, 0.1676, 0.5567], ["Ga", 0.834, 0.5018, 0.5579], ["Ga", 0.9995, 0.8336, 0.558], ["Ga", 0.0012, 0.3349, 0.5584], ["N", 0.0, 0.5, 0.5437], ["N", 0.1667, 0.8333, 0.5437], ["N", 0.0, 0.0, 0.5437], ["N", 0.1667, 0.3333, 0.5437], ["N", 0.3333, 0.6667, 0.5437], ["N", 0.3333, 0.1667, 0.5437], ["N", 0.5, 0.5, 0.5437], ["N", 0.6667, 0.8333, 0.5437], ["N", 0.5, 0.0, 0.5437], ["N", 0.6667, 0.3333, 0.5437], ["N", 0.8333, 0.6667, 0.5437], ["N", 0.8333, 0.1667, 0.5437], ["Ga", 0.0, 0.5, 0.5008], ["Ga", 0.1667, 0.8333, 0.5008], ["Ga", 0.0, 0.0, 0.5008], ["Ga", 0.1667, 0.3333, 0.5008], ["Ga", 0.3333, 0.6667, 0.5008], ["Ga", 0.3333, 0.1667, 0.5008], ["Ga", 0.5, 0.5, 0.5008], ["Ga", 0.6667, 0.8333, 0.5008], ["Ga", 0.5, 0.0, 0.5008], ["Ga", 0.6667, 0.3333, 0.5008], ["Ga", 0.8333, 0.6667, 0.5008], ["Ga", 0.8333, 0.1667, 0.5008], ["N", 0.1667, 0.6667, 0.4868], ["N", 0.3333, 1.0, 0.4868], ["N", 0.1667, 0.1667, 0.4868], ["N", 0.3333, 0.5, 0.4868], ["N", 0.5, 0.8333, 0.4868], ["N", 0.5, 0.3333, 0.4868], ["N", 0.6667, 0.6667, 0.4868], ["N", 0.8333, 1.0, 0.4868], ["N", 0.6667, 0.1667, 0.4868], ["N", 0.8333, 0.5, 0.4868], ["N", 0.0, 0.8333, 0.4868], ["N", 1.0, 0.3333, 0.4868], ["Ga", 0.1667, 0.6667, 0.4439], ["Ga", 0.3333, 1.0, 0.4439], ["Ga", 0.1667, 0.1667, 0.4439], ["Ga", 0.3333, 0.5, 0.4439], ["Ga", 0.5, 0.8333, 0.4439], ["Ga", 0.5, 0.3333, 0.4439], ["Ga", 0.6667, 0.6667, 0.4439], ["Ga", 0.8333, 1.0, 0.4439], ["Ga", 0.6667, 0.1667, 0.4439], ["Ga", 0.8333, 0.5, 0.4439], ["Ga", 0.0, 0.8333, 0.4439], ["Ga", 1.0, 0.3333, 0.4439], ["N", 0.0, 0.5, 0.4299], ["N", 0.1667, 0.8333, 0.4299], ["N", 0.0, 0.0, 0.4299], ["N", 0.1667, 0.3333, 0.4299], ["N", 0.3333, 0.6667, 0.4299], ["N", 0.3333, 0.1667, 0.4299], ["N", 0.5, 0.5, 0.4299], ["N", 0.6667, 0.8333, 0.4299], ["N", 0.5, 0.0, 0.4299], ["N", 0.6667, 0.3333, 0.4299], ["N", 0.8333, 0.6667, 0.4299], ["N", 0.8333, 0.1667, 0.4299], ["Ga", 0.0, 0.5, 0.387], ["Ga", 0.1667, 0.8333, 0.387], ["Ga", 0.0, 0.0, 0.387], ["Ga", 0.1667, 0.3333, 0.387], ["Ga", 0.3333, 0.6667, 0.387], ["Ga", 0.3333, 0.1667, 0.387], ["Ga", 0.5, 0.5, 0.387], ["Ga", 0.6667, 0.8333, 0.387], ["Ga", 0.5, 0.0, 0.387], ["Ga", 0.6667, 0.3333, 0.387], ["Ga", 0.8333, 0.6667, 0.387], ["Ga", 0.8333, 0.1667, 0.387], ["N", 0.1667, 0.6667, 0.373], ["N", 0.3333, 1.0, 0.373], ["N", 0.1667, 0.1667, 0.373], ["N", 0.3333, 0.5, 0.373], ["N", 0.5, 0.8333, 0.373], ["N", 0.5, 0.3333, 0.373], ["N", 0.6667, 0.6667, 0.373], ["N", 0.8333, 1.0, 0.373], ["N", 0.6667, 0.1667, 0.373], ["N", 0.8333, 0.5, 0.373], ["N", 0.0, 0.8333, 0.373], ["N", 1.0, 0.3333, 0.373], ["H", 0.3333, 1.0, 0.3507], ["H", 0.1667, 0.1667, 0.3507], ["H", 0.3333, 0.5, 0.3507], ["H", 0.5, 0.8333, 0.3507], ["H", 0.6667, 0.6667, 0.3507], ["H", 0.6667, 0.1667, 0.3507], ["H", 0.8333, 0.5, 0.3507], ["H", 0.0, 0.8333, 0.3507], ["H", 1.0, 0.3333, 0.3507], ["Ga", 0.9997, 0.4944, 0.0009], ["Ga", 0.1753, 0.8351, 0.0008], ["Ga", 0.0069, 0.9948, 0.9978], ["Ga", 0.1635, 0.3242, 0.0007], ["Ga", 0.3283, 0.6592, 0.9981], ["Ga", 0.3384, 0.1678, 0.0012], ["Ga", 0.5024, 0.5009, 0.9984], ["Ga", 0.6675, 0.8252, 0.0034], ["Ga", 0.5063, 0.9973, 0.0009], ["Ga", 0.6659, 0.332, 0.0021], ["Ga", 0.8351, 0.6634, 0.0012], ["Ga", 0.8335, 0.1647, 0.0001], ["N", 0.1658, 0.6641, 0.0142], ["N", 0.3403, 0.0021, 0.0144], ["N", 0.1674, 0.1609, 0.0142], ["N", 0.3322, 0.4946, 0.0124], ["N", 0.4978, 0.8249, 0.0144], ["N", 0.5013, 0.3361, 0.0147], ["N", 0.6676, 0.6599, 0.0149], ["N", 0.839, 0.997, 0.0131], ["N", 0.6684, 0.1659, 0.0153], ["N", 0.8347, 0.4971, 0.015], ["N", 0.004, 0.8302, 0.0133], ["N", 0.0009, 0.329, 0.0148], ["Ga", 0.1668, 0.6664, 0.0569], ["Ga", 0.3346, 0.0007, 0.0572], ["Ga", 0.1664, 0.1656, 0.0569], ["Ga", 0.3336, 0.4997, 0.0562], ["Ga", 0.4988, 0.8319, 0.057], ["Ga", 0.5002, 0.3343, 0.0572], ["Ga", 0.6663, 0.6648, 0.0575], ["Ga", 0.8353, 0.0005, 0.0565], ["Ga", 0.667, 0.1665, 0.0575], ["Ga", 0.8338, 0.4997, 0.0574], ["Ga", 0.0007, 0.8335, 0.0566], ["Ga", 0.0, 0.3328, 0.0573], ["N", 0.0, 0.5, 0.0709], ["N", 0.1667, 0.8333, 0.0709], ["N", 0.0, 0.0, 0.0709], ["N", 0.1667, 0.3333, 0.0709], ["N", 0.3333, 0.6667, 0.0709], ["N", 0.3333, 0.1667, 0.0709], ["N", 0.5, 0.5, 0.0709], ["N", 0.6667, 0.8333, 0.0709], ["N", 0.5, 0.0, 0.0709], ["N", 0.6667, 0.3333, 0.0709], ["N", 0.8333, 0.6667, 0.0709], ["N", 0.8333, 0.1667, 0.0709], ["Ga", 0.0, 0.5, 0.1138], ["Ga", 0.1667, 0.8333, 0.1138], ["Ga", 0.0, 0.0, 0.1138], ["Ga", 0.1667, 0.3333, 0.1138], ["Ga", 0.3333, 0.6667, 0.1138], ["Ga", 0.3333, 0.1667, 0.1138], ["Ga", 0.5, 0.5, 0.1138], ["Ga", 0.6667, 0.8333, 0.1138], ["Ga", 0.5, 0.0, 0.1138], ["Ga", 0.6667, 0.3333, 0.1138], ["Ga", 0.8333, 0.6667, 0.1138], ["Ga", 0.8333, 0.1667, 0.1138], ["N", 0.1667, 0.6667, 0.1278], ["N", 0.3333, 1.0, 0.1278], ["N", 0.1667, 0.1667, 0.1278], ["N", 0.3333, 0.5, 0.1278], ["N", 0.5, 0.8333, 0.1278], ["N", 0.5, 0.3333, 0.1278], ["N", 0.6667, 0.6667, 0.1278], ["N", 0.8333, 1.0, 0.1278], ["N", 0.6667, 0.1667, 0.1278], ["N", 0.8333, 0.5, 0.1278], ["N", 0.0, 0.8333, 0.1278], ["N", 1.0, 0.3333, 0.1278], ["Ga", 0.1667, 0.6667, 0.1707], ["Ga", 0.3333, 1.0, 0.1707], ["Ga", 0.1667, 0.1667, 0.1707], ["Ga", 0.3333, 0.5, 0.1707], ["Ga", 0.5, 0.8333, 0.1707], ["Ga", 0.5, 0.3333, 0.1707], ["Ga", 0.6667, 0.6667, 0.1707], ["Ga", 0.8333, 1.0, 0.1707], ["Ga", 0.6667, 0.1667, 0.1707], ["Ga", 0.8333, 0.5, 0.1707], ["Ga", 0.0, 0.8333, 0.1707], ["Ga", 1.0, 0.3333, 0.1707], ["N", 0.0, 0.5, 0.1847], ["N", 0.1667, 0.8333, 0.1847], ["N", 0.0, 0.0, 0.1847], ["N", 0.1667, 0.3333, 0.1847], ["N", 0.3333, 0.6667, 0.1847], ["N", 0.3333, 0.1667, 0.1847], ["N", 0.5, 0.5, 0.1847], ["N", 0.6667, 0.8333, 0.1847], ["N", 0.5, 0.0, 0.1847], ["N", 0.6667, 0.3333, 0.1847], ["N", 0.8333, 0.6667, 0.1847], ["N", 0.8333, 0.1667, 0.1847], ["Ga", 0.0, 0.5, 0.2276], ["Ga", 0.1667, 0.8333, 0.2276], ["Ga", 0.0, 0.0, 0.2276], ["Ga", 0.1667, 0.3333, 0.2276], ["Ga", 0.3333, 0.6667, 0.2276], ["Ga", 0.3333, 0.1667, 0.2276], ["Ga", 0.5, 0.5, 0.2276], ["Ga", 0.6667, 0.8333, 0.2276], ["Ga", 0.5, 0.0, 0.2276], ["Ga", 0.6667, 0.3333, 0.2276], ["Ga", 0.8333, 0.6667, 0.2276], ["Ga", 0.8333, 0.1667, 0.2276], ["N", 0.1667, 0.6667, 0.2416], ["N", 0.3333, 1.0, 0.2416], ["N", 0.1667, 0.1667, 0.2416], ["N", 0.3333, 0.5, 0.2416], ["N", 0.5, 0.8333, 0.2416], ["N", 0.5, 0.3333, 0.2416], ["N", 0.6667, 0.6667, 0.2416], ["N", 0.8333, 1.0, 0.2416], ["N", 0.6667, 0.1667, 0.2416], ["N", 0.8333, 0.5, 0.2416], ["N", 0.0, 0.8333, 0.2416], ["N", 1.0, 0.3333, 0.2416], ["H", 0.3333, 1.0, 0.2639], ["H", 0.1667, 0.1667, 0.2639], ["H", 0.3333, 0.5, 0.2639], ["H", 0.5, 0.8333, 0.2639], ["H", 0.6667, 0.6667, 0.2639], ["H", 0.6667, 0.1667, 0.2639], ["H", 0.8333, 0.5, 0.2639], ["H", 0.0, 0.8333, 0.2639], ["H", 1.0, 0.3333, 0.2639], ["Al", 0.4196, 0.5893, 0.8168], ["Al", 0.424, 0.5523, 0.7383], ["Al", 0.1276, 0.8978, 0.9332], ["O", 0.4869, 0.9877, 0.7531], ["Al", 0.7421, 0.7669, 0.7411], ["N", 0.9725, 0.2627, 0.8027], ["O", 0.7556, 0.5123, 0.7065], ["O", 0.1076, 0.5654, 0.859], ["O", 0.0926, 0.3177, 0.8534], ["O", 0.6695, 0.1773, 0.9079], ["N", 0.8154, 0.16, 0.9583], ["O", 0.1718, 0.5486, 0.7141], ["Ti", 0.5501, 0.8887, 0.7744], ["Al", 0.3494, 0.2282, 0.8942], ["Al", 0.864, 0.0821, 0.775], ["Al", 0.3751, 0.3138, 0.8294], ["Al", 0.4391, 0.9682, 0.8431], ["O", 0.2336, 0.2322, 0.8038], ["O", 0.1877, 0.8873, 0.655], ["O", 0.5244, 0.3084, 0.9054], ["Ti", 0.6925, 0.8823, 0.8284], ["N", 0.3245, 0.0205, 0.7028], ["Al", 0.8903, 0.6523, 0.8937], ["N", 0.7822, 0.468, 0.7679], ["Al", 0.3695, 0.8461, 0.9452], ["O", 0.8328, 0.6467, 0.9605], ["Ti", 0.1984, 0.0533, 0.679], ["O", 0.3296, 0.2139, 0.6542], ["Al", 0.6609, 0.4587, 0.7386], ["O", 0.8744, 0.3494, 0.6974], ["O", 0.323, 0.1845, 0.8575], ["N", 0.4588, 0.4938, 0.8437], ["Ti", 0.7826, 0.1071, 0.8908], ["O", 0.6842, 0.0398, 0.8012], ["Al", 0.9897, 0.3047, 0.9421], ["Al", 0.187, 0.1672, 0.9408], ["O", 0.5822, 0.1413, 0.8518], ["O", 0.2136, 0.4044, 0.6569], ["N", 0.7407, 0.7625, 0.8468], ["O", 0.7462, 0.7673, 0.7013], ["O", 0.3271, 0.3829, 0.7559], ["O", 0.8418, 0.3082, 0.8673], ["O", 0.6893, 0.3235, 0.6536], ["Al", 0.6546, 0.1762, 0.9461], ["O", 0.782, 0.1213, 0.6523], ["O", 0.5092, 0.5071, 0.9561], ["N", 0.9714, 0.9798, 0.6574], ["O", 0.5193, 0.87, 0.8558], ["O", 0.5155, 0.2754, 0.7391], ["Al", 0.2619, 0.6999, 0.735], ["O", 0.3136, 0.6977, 0.6553], ["N", 0.2016, 0.0537, 0.9084], ["O", 0.4068, 0.6954, 0.7527], ["O", 0.721, 0.9085, 0.7554], ["Al", 0.9121, 0.8199, 0.6813], ["Al", 0.6317, 0.5812, 0.8605], ["O", 0.6012, 0.5863, 0.7462], ["N", 0.0612, 0.7146, 0.916], ["O", 0.0756, 0.8305, 0.8029], ["O", 0.6847, 0.4497, 0.8545], ["O", 0.8842, 0.7559, 0.7552], ["N", 0.9933, 0.7637, 0.8637], ["O", 0.3478, 0.2079, 0.9611], ["O", 0.7243, 0.6486, 0.8992], ["N", 0.4167, 0.5451, 0.6979], ["Al", 0.7395, 0.173, 0.8322], ["O", 0.8477, 0.6708, 0.6579], ["N", 0.9795, 0.4672, 0.9591], ["O", 0.6794, 0.8181, 0.9627], ["O", 0.8764, 0.085, 0.703], ["Ti", 0.6956, 0.4434, 0.8092], ["Al", 0.1599, 0.3068, 0.7789], ["Al", 0.6819, 0.3145, 0.8806], ["Ti", 0.8413, 0.468, 0.6773], ["O", 0.2715, 0.0502, 0.7635], ["O", 0.0616, 0.9952, 0.9578], ["Al", 0.4871, 0.1024, 0.7265], ["Ti", 0.8691, 0.3649, 0.7774], ["Ti", 0.9641, 0.6785, 0.7758], ["N", 0.4702, 0.6419, 0.9064], ["N", 0.2458, 0.4873, 0.8015], ["N", 0.6536, 0.3339, 0.9596], ["N", 0.0485, 0.9413, 0.7095], ["Al", 0.1418, 0.7331, 0.8735], ["O", 0.9997, 0.5377, 0.6549], ["O", 0.6611, 0.827, 0.6562], ["O", 0.876, 0.9723, 0.8063], ["N", 0.5337, 0.9921, 0.9593], ["O", 0.954, 0.2197, 0.9066], ["N", 0.302, 0.656, 0.9567], ["O", 0.0506, 0.0159, 0.847], ["Al", 0.8191, 0.9958, 0.6684], ["O", 0.7626, 0.319, 0.8117], ["O", 0.3678, 0.8113, 0.7057], ["Al", 0.8104, 0.1929, 0.7159], ["Ti", 0.9916, 0.1411, 0.8336], ["N", 0.5419, 0.7609, 0.8043], ["Al", 0.1277, 0.6062, 0.936], ["O", 0.6323, 0.1286, 0.7037], ["Al", 0.2445, 0.8988, 0.7856], ["O", 0.8114, 0.2043, 0.7538], ["O", 0.382, 0.9187, 0.8071], ["Al", 0.6521, 0.157, 0.6657], ["N", 0.5038, 0.3285, 0.7997], ["Al", 0.501, 0.348, 0.943], ["Al", 0.5901, 0.6581, 0.6776], ["O", 0.8126, 0.4709, 0.9057], ["Al", 0.3415, 0.3686, 0.6743], ["O", 0.496, 0.0153, 0.6522], ["Al", 0.4986, 0.8149, 0.8919], ["O", 0.3592, 0.8249, 0.9075], ["Ti", 0.9231, 0.8168, 0.8314], ["N", 0.8135, 0.0719, 0.8523], ["N", 0.1616, 0.775, 0.7533], ["O", 0.1272, 0.283, 0.9596], ["Al", 0.1759, 0.0001, 0.8676], ["O", 0.3028, 0.3276, 0.9179], ["O", 0.2273, 0.8665, 0.9604], ["Ti", 0.3406, 0.8791, 0.674], ["N", 0.0366, 0.1611, 0.7553], ["Ti", 0.6391, 0.7161, 0.9243], ["Ti", 0.0923, 0.4505, 0.8205], ["Ti", 0.8296, 0.4937, 0.9458], ["Al", 0.1808, 0.9298, 0.7321], ["Al", 0.03, 0.3921, 0.8797], ["N", 0.1403, 0.472, 0.9137], ["O", 0.2075, 0.2177, 0.6985], ["Ti", 0.3749, 0.2497, 0.7699], ["Al", 0.6917, 0.9719, 0.9485], ["N", 0.6803, 0.9138, 0.9101], ["O", 0.5179, 0.505, 0.6536], ["O", 0.0204, 0.5306, 0.7916], ["Ti", 0.3135, 0.5084, 0.928], ["Al", 0.0446, 0.1127, 0.7183], ["O", 0.8281, 0.6363, 0.81], ["O", 0.2718, 0.908, 0.8613], ["Al", 0.2593, 0.5553, 0.6819]]}, "structure_after_r2scan": {"lattice_angstrom": [[9.567, 5.524, 0.0], [-9.567, 5.524, 0.0], [0.0, 0.0, 45.652]], "sites_fractional": [["Ga", 0.0001, 0.5082, 0.6155], ["Ga", 0.1652, 0.8399, 0.6145], ["Ga", 0.995, 0.9985, 0.6164], ["Ga", 0.1696, 0.3444, 0.6169], ["Ga", 0.3295, 0.6715, 0.615], ["Ga", 0.3329, 0.1761, 0.6143], ["Ga", 0.5044, 0.5051, 0.6136], ["Ga", 0.6625, 0.8328, 0.6143], ["Ga", 0.4972, 0.0034, 0.611], ["Ga", 0.668, 0.3386, 0.6128], ["Ga", 0.8379, 0.6721, 0.6171], ["Ga", 0.8306, 0.1666, 0.6124], ["N", 0.1657, 0.6733, 0.6003], ["N", 0.3317, 0.0077, 0.6], ["N", 0.1619, 0.1721, 0.6018], ["N", 0.336, 0.5074, 0.6007], ["N", 0.4978, 0.8355, 0.6003], ["N", 0.5012, 0.3369, 0.5999], ["N", 0.6715, 0.6716, 0.6008], ["N", 0.8297, 0.9996, 0.6], ["N", 0.6657, 0.1704, 0.5992], ["N", 0.8329, 0.5053, 0.6005], ["N", 0.9999, 0.8363, 0.6004], ["N", 0.9998, 0.3378, 0.6022], ["Ga", 0.1665, 0.6677, 0.5579], ["Ga", 0.3321, 0.0009, 0.5574], ["Ga", 0.165, 0.1673, 0.5588], ["Ga", 0.3335, 0.5009, 0.5581], ["Ga", 0.4997, 0.8326, 0.5576], ["Ga", 0.5, 0.3335, 0.5574], ["Ga", 0.6683, 0.6674, 0.5581], ["Ga", 0.8333, 0.9992, 0.5577], ["Ga", 0.6668, 0.1674, 0.5568], ["Ga", 0.8339, 0.5018, 0.558], ["Ga", 0.9995, 0.8334, 0.5582], ["Ga", 0.0011, 0.3346, 0.5585], ["N", 0.0, 0.5, 0.5437], ["N", 0.1667, 0.8333, 0.5437], ["N", 0.0, 0.0, 0.5437], ["N", 0.1667, 0.3333, 0.5437], ["N", 0.3333, 0.6667, 0.5437], ["N", 0.3333, 0.1667, 0.5437], ["N", 0.5, 0.5, 0.5437], ["N", 0.6667, 0.8333, 0.5437], ["N", 0.5, 0.0, 0.5437], ["N", 0.6667, 0.3333, 0.5437], ["N", 0.8333, 0.6667, 0.5437], ["N", 0.8333, 0.1667, 0.5437], ["Ga", 0.0, 0.5, 0.5008], ["Ga", 0.1667, 0.8333, 0.5008], ["Ga", 0.0, 0.0, 0.5008], ["Ga", 0.1667, 0.3333, 0.5008], ["Ga", 0.3333, 0.6667, 0.5008], ["Ga", 0.3333, 0.1667, 0.5008], ["Ga", 0.5, 0.5, 0.5008], ["Ga", 0.6667, 0.8333, 0.5008], ["Ga", 0.5, 0.0, 0.5008], ["Ga", 0.6667, 0.3333, 0.5008], ["Ga", 0.8333, 0.6667, 0.5008], ["Ga", 0.8333, 0.1667, 0.5008], ["N", 0.1667, 0.6667, 0.4868], ["N", 0.3333, 1.0, 0.4868], ["N", 0.1667, 0.1667, 0.4868], ["N", 0.3333, 0.5, 0.4868], ["N", 0.5, 0.8333, 0.4868], ["N", 0.5, 0.3333, 0.4868], ["N", 0.6667, 0.6667, 0.4868], ["N", 0.8333, 1.0, 0.4868], ["N", 0.6667, 0.1667, 0.4868], ["N", 0.8333, 0.5, 0.4868], ["N", 0.0, 0.8333, 0.4868], ["N", 1.0, 0.3333, 0.4868], ["Ga", 0.1667, 0.6667, 0.4439], ["Ga", 0.3333, 1.0, 0.4439], ["Ga", 0.1667, 0.1667, 0.4439], ["Ga", 0.3333, 0.5, 0.4439], ["Ga", 0.5, 0.8333, 0.4439], ["Ga", 0.5, 0.3333, 0.4439], ["Ga", 0.6667, 0.6667, 0.4439], ["Ga", 0.8333, 1.0, 0.4439], ["Ga", 0.6667, 0.1667, 0.4439], ["Ga", 0.8333, 0.5, 0.4439], ["Ga", 0.0, 0.8333, 0.4439], ["Ga", 1.0, 0.3333, 0.4439], ["N", 0.0, 0.5, 0.4299], ["N", 0.1667, 0.8333, 0.4299], ["N", 0.0, 0.0, 0.4299], ["N", 0.1667, 0.3333, 0.4299], ["N", 0.3333, 0.6667, 0.4299], ["N", 0.3333, 0.1667, 0.4299], ["N", 0.5, 0.5, 0.4299], ["N", 0.6667, 0.8333, 0.4299], ["N", 0.5, 0.0, 0.4299], ["N", 0.6667, 0.3333, 0.4299], ["N", 0.8333, 0.6667, 0.4299], ["N", 0.8333, 0.1667, 0.4299], ["Ga", 0.0, 0.5, 0.387], ["Ga", 0.1667, 0.8333, 0.387], ["Ga", 0.0, 0.0, 0.387], ["Ga", 0.1667, 0.3333, 0.387], ["Ga", 0.3333, 0.6667, 0.387], ["Ga", 0.3333, 0.1667, 0.387], ["Ga", 0.5, 0.5, 0.387], ["Ga", 0.6667, 0.8333, 0.387], ["Ga", 0.5, 0.0, 0.387], ["Ga", 0.6667, 0.3333, 0.387], ["Ga", 0.8333, 0.6667, 0.387], ["Ga", 0.8333, 0.1667, 0.387], ["N", 0.1667, 0.6667, 0.373], ["N", 0.3333, 1.0, 0.373], ["N", 0.1667, 0.1667, 0.373], ["N", 0.3333, 0.5, 0.373], ["N", 0.5, 0.8333, 0.373], ["N", 0.5, 0.3333, 0.373], ["N", 0.6667, 0.6667, 0.373], ["N", 0.8333, 1.0, 0.373], ["N", 0.6667, 0.1667, 0.373], ["N", 0.8333, 0.5, 0.373], ["N", 0.0, 0.8333, 0.373], ["N", 1.0, 0.3333, 0.373], ["H", 0.3333, 1.0, 0.3507], ["H", 0.1667, 0.1667, 0.3507], ["H", 0.3333, 0.5, 0.3507], ["H", 0.5, 0.8333, 0.3507], ["H", 0.6667, 0.6667, 0.3507], ["H", 0.6667, 0.1667, 0.3507], ["H", 0.8333, 0.5, 0.3507], ["H", 0.0, 0.8333, 0.3507], ["H", 1.0, 0.3333, 0.3507], ["Ga", 0.9982, 0.4933, 0.0002], ["Ga", 0.1743, 0.8349, 0.0005], ["Ga", 0.0056, 0.9939, 0.9976], ["Ga", 0.1622, 0.3228, 0.0003], ["Ga", 0.3262, 0.658, 0.9975], ["Ga", 0.3369, 0.1672, 0.0009], ["Ga", 0.5015, 0.5001, 0.998], ["Ga", 0.6661, 0.8244, 0.0031], ["Ga", 0.5054, 0.9964, 0.0006], ["Ga", 0.6639, 0.3309, 0.0016], ["Ga", 0.8342, 0.6632, 0.0008], ["Ga", 0.8321, 0.1635, 0.9996], ["N", 0.1643, 0.6633, 0.0139], ["N", 0.3395, 0.0017, 0.0143], ["N", 0.1664, 0.1602, 0.0142], ["N", 0.3312, 0.4937, 0.0121], ["N", 0.4964, 0.8236, 0.0143], ["N", 0.5001, 0.3355, 0.0146], ["N", 0.6668, 0.6592, 0.0148], ["N", 0.838, 0.9962, 0.013], ["N", 0.6676, 0.1654, 0.0152], ["N", 0.8334, 0.4964, 0.0147], ["N", 0.0033, 0.8296, 0.0133], ["N", 0.9999, 0.3282, 0.0144], ["Ga", 0.1665, 0.6662, 0.0566], ["Ga", 0.3346, 0.0007, 0.057], ["Ga", 0.1662, 0.1656, 0.0568], ["Ga", 0.3334, 0.4996, 0.0559], ["Ga", 0.4985, 0.8317, 0.0568], ["Ga", 0.5, 0.3343, 0.057], ["Ga", 0.6662, 0.6647, 0.0573], ["Ga", 0.8352, 0.0005, 0.0563], ["Ga", 0.6668, 0.1666, 0.0573], ["Ga", 0.8336, 0.4996, 0.0571], ["Ga", 0.0006, 0.8334, 0.0565], ["Ga", 0.9999, 0.3327, 0.0569], ["N", 0.0, 0.5, 0.0709], ["N", 0.1667, 0.8333, 0.0709], ["N", 0.0, 0.0, 0.0709], ["N", 0.1667, 0.3333, 0.0709], ["N", 0.3333, 0.6667, 0.0709], ["N", 0.3333, 0.1667, 0.0709], ["N", 0.5, 0.5, 0.0709], ["N", 0.6667, 0.8333, 0.0709], ["N", 0.5, 0.0, 0.0709], ["N", 0.6667, 0.3333, 0.0709], ["N", 0.8333, 0.6667, 0.0709], ["N", 0.8333, 0.1667, 0.0709], ["Ga", 0.0, 0.5, 0.1138], ["Ga", 0.1667, 0.8333, 0.1138], ["Ga", 0.0, 0.0, 0.1138], ["Ga", 0.1667, 0.3333, 0.1138], ["Ga", 0.3333, 0.6667, 0.1138], ["Ga", 0.3333, 0.1667, 0.1138], ["Ga", 0.5, 0.5, 0.1138], ["Ga", 0.6667, 0.8333, 0.1138], ["Ga", 0.5, 0.0, 0.1138], ["Ga", 0.6667, 0.3333, 0.1138], ["Ga", 0.8333, 0.6667, 0.1138], ["Ga", 0.8333, 0.1667, 0.1138], ["N", 0.1667, 0.6667, 0.1278], ["N", 0.3333, 1.0, 0.1278], ["N", 0.1667, 0.1667, 0.1278], ["N", 0.3333, 0.5, 0.1278], ["N", 0.5, 0.8333, 0.1278], ["N", 0.5, 0.3333, 0.1278], ["N", 0.6667, 0.6667, 0.1278], ["N", 0.8333, 1.0, 0.1278], ["N", 0.6667, 0.1667, 0.1278], ["N", 0.8333, 0.5, 0.1278], ["N", 0.0, 0.8333, 0.1278], ["N", 1.0, 0.3333, 0.1278], ["Ga", 0.1667, 0.6667, 0.1707], ["Ga", 0.3333, 1.0, 0.1707], ["Ga", 0.1667, 0.1667, 0.1707], ["Ga", 0.3333, 0.5, 0.1707], ["Ga", 0.5, 0.8333, 0.1707], ["Ga", 0.5, 0.3333, 0.1707], ["Ga", 0.6667, 0.6667, 0.1707], ["Ga", 0.8333, 1.0, 0.1707], ["Ga", 0.6667, 0.1667, 0.1707], ["Ga", 0.8333, 0.5, 0.1707], ["Ga", 0.0, 0.8333, 0.1707], ["Ga", 1.0, 0.3333, 0.1707], ["N", 0.0, 0.5, 0.1847], ["N", 0.1667, 0.8333, 0.1847], ["N", 0.0, 0.0, 0.1847], ["N", 0.1667, 0.3333, 0.1847], ["N", 0.3333, 0.6667, 0.1847], ["N", 0.3333, 0.1667, 0.1847], ["N", 0.5, 0.5, 0.1847], ["N", 0.6667, 0.8333, 0.1847], ["N", 0.5, 0.0, 0.1847], ["N", 0.6667, 0.3333, 0.1847], ["N", 0.8333, 0.6667, 0.1847], ["N", 0.8333, 0.1667, 0.1847], ["Ga", 0.0, 0.5, 0.2276], ["Ga", 0.1667, 0.8333, 0.2276], ["Ga", 0.0, 0.0, 0.2276], ["Ga", 0.1667, 0.3333, 0.2276], ["Ga", 0.3333, 0.6667, 0.2276], ["Ga", 0.3333, 0.1667, 0.2276], ["Ga", 0.5, 0.5, 0.2276], ["Ga", 0.6667, 0.8333, 0.2276], ["Ga", 0.5, 0.0, 0.2276], ["Ga", 0.6667, 0.3333, 0.2276], ["Ga", 0.8333, 0.6667, 0.2276], ["Ga", 0.8333, 0.1667, 0.2276], ["N", 0.1667, 0.6667, 0.2416], ["N", 0.3333, 1.0, 0.2416], ["N", 0.1667, 0.1667, 0.2416], ["N", 0.3333, 0.5, 0.2416], ["N", 0.5, 0.8333, 0.2416], ["N", 0.5, 0.3333, 0.2416], ["N", 0.6667, 0.6667, 0.2416], ["N", 0.8333, 1.0, 0.2416], ["N", 0.6667, 0.1667, 0.2416], ["N", 0.8333, 0.5, 0.2416], ["N", 0.0, 0.8333, 0.2416], ["N", 1.0, 0.3333, 0.2416], ["H", 0.3333, 1.0, 0.2639], ["H", 0.1667, 0.1667, 0.2639], ["H", 0.3333, 0.5, 0.2639], ["H", 0.5, 0.8333, 0.2639], ["H", 0.6667, 0.6667, 0.2639], ["H", 0.6667, 0.1667, 0.2639], ["H", 0.8333, 0.5, 0.2639], ["H", 0.0, 0.8333, 0.2639], ["H", 1.0, 0.3333, 0.2639], ["Al", 0.4132, 0.5817, 0.8171], ["Al", 0.4199, 0.5458, 0.7384], ["Al", 0.1246, 0.8944, 0.9328], ["O", 0.4848, 0.983, 0.7531], ["Al", 0.7382, 0.7601, 0.7409], ["N", 0.9697, 0.2555, 0.8024], ["O", 0.7498, 0.5038, 0.7059], ["O", 0.0991, 0.5604, 0.8586], ["O", 0.0879, 0.3139, 0.8532], ["O", 0.6657, 0.1749, 0.9078], ["N", 0.8129, 0.1575, 0.9579], ["O", 0.1648, 0.5513, 0.7125], ["Ti", 0.5438, 0.8804, 0.7743], ["Al", 0.3434, 0.221, 0.8934], ["Al", 0.8577, 0.0723, 0.7751], ["Al", 0.3716, 0.3068, 0.8294], ["Al", 0.4332, 0.9618, 0.8433], ["O", 0.2329, 0.2272, 0.8032], ["O", 0.1888, 0.8874, 0.6547], ["O", 0.5191, 0.3035, 0.9049], ["Ti", 0.683, 0.874, 0.8287], ["N", 0.3206, 0.0162, 0.703], ["Al", 0.8874, 0.654, 0.8935], ["N", 0.7774, 0.4624, 0.7674], ["Al", 0.3669, 0.844, 0.9451], ["O", 0.8308, 0.6455, 0.9602], ["Ti", 0.196, 0.0498, 0.679], ["O", 0.3267, 0.2116, 0.6541], ["Al", 0.6556, 0.4524, 0.7383], ["O", 0.8677, 0.3377, 0.6967], ["O", 0.3178, 0.1757, 0.857], ["N", 0.4515, 0.4863, 0.844], ["Ti", 0.7792, 0.1042, 0.8903], ["O", 0.6816, 0.0326, 0.801], ["Al", 0.9874, 0.3022, 0.9416], ["Al", 0.1842, 0.1634, 0.9403], ["O", 0.5768, 0.1351, 0.8517], ["O", 0.2118, 0.4023, 0.6564], ["N", 0.7343, 0.754, 0.8458], ["O", 0.7414, 0.7607, 0.701], ["O", 0.3216, 0.3758, 0.7553], ["O", 0.8367, 0.3046, 0.8675], ["O", 0.6897, 0.3215, 0.6534], ["Al", 0.6517, 0.1734, 0.9458], ["O", 0.779, 0.1166, 0.6519], ["O", 0.5082, 0.5053, 0.9558], ["N", 0.9669, 0.9745, 0.657], ["O", 0.5144, 0.8639, 0.8557], ["O", 0.5101, 0.2703, 0.7388], ["Al", 0.2599, 0.6969, 0.7346], ["O", 0.3135, 0.6974, 0.6549], ["N", 0.1965, 0.0495, 0.9082], ["O", 0.4025, 0.6892, 0.7524], ["O", 0.716, 0.9004, 0.7554], ["Al", 0.9084, 0.8145, 0.6812], ["Al", 0.6251, 0.5739, 0.8604], ["O", 0.5969, 0.5798, 0.7457], ["N", 0.0591, 0.7117, 0.9154], ["O", 0.0721, 0.8259, 0.8029], ["O", 0.6792, 0.4434, 0.8544], ["O", 0.8803, 0.7476, 0.7544], ["N", 0.9934, 0.7722, 0.8645], ["O", 0.3449, 0.2065, 0.961], ["O", 0.719, 0.6456, 0.8987], ["N", 0.4104, 0.54, 0.6978], ["Al", 0.7313, 0.1656, 0.8318], ["O", 0.8511, 0.6674, 0.6576], ["N", 0.9752, 0.4635, 0.9584], ["O", 0.6763, 0.8157, 0.9626], ["O", 0.8704, 0.0769, 0.703], ["Ti", 0.6911, 0.4381, 0.8091], ["Al", 0.1535, 0.298, 0.7786], ["Al", 0.6759, 0.3095, 0.8804], ["Ti", 0.8419, 0.4635, 0.6776], ["O", 0.2684, 0.0447, 0.7635], ["O", 0.0591, 0.9931, 0.9578], ["Al", 0.4835, 0.0981, 0.727], ["Ti", 0.863, 0.3589, 0.7772], ["Ti", 0.9596, 0.6714, 0.7757], ["N", 0.4662, 0.6381, 0.9063], ["N", 0.2407, 0.4797, 0.801], ["N", 0.6505, 0.3313, 0.9592], ["N", 0.0457, 0.9361, 0.7091], ["Al", 0.1338, 0.7278, 0.8725], ["O", 0.9994, 0.5297, 0.6547], ["O", 0.6572, 0.8227, 0.6559], ["O", 0.8703, 0.9635, 0.8069], ["N", 0.5316, 0.9897, 0.9592], ["O", 0.9513, 0.2177, 0.9062], ["N", 0.2976, 0.653, 0.9562], ["O", 0.0471, 0.0142, 0.8465], ["Al", 0.815, 0.9906, 0.6684], ["O", 0.7593, 0.3141, 0.8117], ["O", 0.3703, 0.8104, 0.7058], ["Al", 0.8052, 0.1841, 0.7165], ["Ti", 0.9876, 0.138, 0.8336], ["N", 0.5346, 0.7538, 0.8044], ["Al", 0.1241, 0.6031, 0.9354], ["O", 0.6275, 0.1222, 0.7041], ["Al", 0.2403, 0.8931, 0.7858], ["O", 0.8058, 0.198, 0.7541], ["O", 0.3788, 0.9136, 0.8071], ["Al", 0.6532, 0.1563, 0.6664], ["N", 0.5015, 0.3245, 0.7994], ["Al", 0.4963, 0.3446, 0.9422], ["Al", 0.5837, 0.654, 0.6778], ["O", 0.8088, 0.471, 0.9057], ["Al", 0.3369, 0.365, 0.6746], ["O", 0.4962, 0.0161, 0.6522], ["Al", 0.4962, 0.813, 0.892], ["O", 0.3614, 0.8276, 0.9077], ["Ti", 0.917, 0.8151, 0.8302], ["N", 0.8083, 0.0688, 0.8522], ["N", 0.1589, 0.7706, 0.7532], ["O", 0.1255, 0.2816, 0.9593], ["Al", 0.1636, 0.9864, 0.8678], ["O", 0.3005, 0.3241, 0.9174], ["O", 0.225, 0.8651, 0.9602], ["Ti", 0.3417, 0.8803, 0.6746], ["N", 0.0304, 0.1528, 0.7553], ["Ti", 0.6351, 0.7121, 0.9245], ["Ti", 0.0884, 0.4441, 0.8199], ["Ti", 0.8257, 0.4914, 0.9454], ["Al", 0.1758, 0.9246, 0.7324], ["Al", 0.0245, 0.3882, 0.8792], ["N", 0.1379, 0.4696, 0.9131], ["O", 0.2005, 0.2111, 0.6979], ["Ti", 0.3693, 0.2437, 0.77], ["Al", 0.6886, 0.9689, 0.9482], ["N", 0.6767, 0.9094, 0.91], ["O", 0.5159, 0.5036, 0.6535], ["O", 0.0167, 0.5233, 0.7905], ["Ti", 0.3092, 0.5038, 0.9274], ["Al", 0.0386, 0.1049, 0.7186], ["O", 0.8292, 0.6318, 0.8102], ["O", 0.2668, 0.9007, 0.861], ["Al", 0.2553, 0.5537, 0.6813]]}, "definitions": "The barrier for holes is the channel's valence edge less the insulator's, and that for electrons is the insulator's conduction edge less the channel's. By our own rule, the glass's valence edge passes over one filled level for every 20 anions, which in oxides usually puts it 0.2 to 0.7 eV under the highest, and with nitrogen can put it further. Its conduction edge passes over up to as many empty levels that are spread over fewer than ten atoms.", "run_times": ["r²SCAN and HSE06 on the channel's crystal (4 atoms): 11 s on 16 vCPUs (Intel Xeon).", "melt, quench and vibrations of the glass with PET-MAD, 6 runs (122 atoms): 1,726 to 3,180 s each on 4 vCPUs (AMD EPYC).", "r²SCAN relaxation of the glass in the DFT code, 6 runs (122 atoms): 132 to 579 s each on 16 vCPUs (AMD EPYC, Intel Xeon).", "levels of the glass in the DFT code, once with HSE06 and twice with dielectric-dependent PBE0, 6 runs (122 atoms): 209 to 655 s each on 16 vCPUs (AMD EPYC, Intel Xeon).", "melt and quench of the insulator on the channel with PET-MAD, 10 runs (305 atoms): 1,195 to 13,867 s each on 16 vCPUs (AMD EPYC, Intel Xeon).", "r²SCAN relaxation of the stack in the DFT code, 10 runs (395 atoms): 395 to 746 s each on 16 vCPUs (AMD EPYC, Intel Xeon)."]}